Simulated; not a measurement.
{"fragment": "CH2CCH", "formula": "C3H3", "face": "TaSi₂(10-12)", "about": "Part of a network of reactions for the thermal atomic layer deposition of TaSi2 on itself. The slab was cut from the crystal at rev-vdW-DF2's lattice (a = 4.800, c = 6.586 Å), and is 7.6 Å thick, with its lowest 52% of atoms held and Si outermost. In rev-vdW-DF2 it had the lowest surface energy of 24 endings of 6 low-index faces that aren't polar, each in its smallest cell, at chemical potentials midway between those of the film's equilibria with its two neighbouring solids. In rev-vdW-DF2's tests of this slab with Cl, CO and an adatom, a finer k-mesh than the energies' moved an energy of adsorption by up to 0.009 eV (0.6%), a wider cell (where the site was the same) by 0.01 eV (0.7%), and more held layers by 0.06 eV (3.8%), where the percentages are of those energies' mean size.", "method": "Plane-wave PAW DFT. rev-vdW-DF2 made the structures and vibrations, from starts that learned potentials proposed, and r²SCAN+rVV10, optB88-vdW and RPBE are single points on those structures. optB88-vdW is close kin to rev-vdW-DF2, so their agreement shows little, and RPBE has no dispersion, so it binds large fragments too weakly. A star marks what is adsorbed. Each fragment is alone in its cell on a clean face, where a film that grows is crowded and rough. Energies are electronic, with no zero-point energy unless they say so. The slab is Ta27Si60, with its lowest 45 atoms held, in a cell of 1.53 nm² by 22.5 Å, with a dipole correction. Its k-mesh is 2×2 shifted for structures and 3×3 shifted for energies, which are extrapolated from a Gaussian smearing of 0.2 eV. Each energy had a search for lower electronic states. rev-vdW-DF2's also tested for a magnet, and the other methods have spin only where it found one. Free molecules and solids were relaxed in rev-vdW-DF2 too, in cells and meshes of their own, and each method has one cutoff for them and the slab. Atoms count as bonded within 1.22 times the sum of their covalent radii plus 0.1 Å, and hollows of different stacking aren't told apart. Wavenumbers are with the slab held still, so by the reduced mass the stretch of a bond to one of its atoms is too low, by up to about half where that atom is much the lighter.", "search": "The learned potential PET-MAD relaxed 112 starts, which were made by docking it at random sites. It then tried 64 changes to the lowest. Another learned potential relaxed 144 more starts. DFT relaxed 5 of the proposed structures.", "known_errors": ["Against 9 binding energies of H, O and small molecules on Ru, Rh and Ir, derived from measurements, the mean absolute error was 0.33 eV (29% of the mean size) in rev-vdW-DF2, 0.49 (43%) in r²SCAN+rVV10, 0.33 (29%) in optB88-vdW and 0.29 (25%) in RPBE. In rev-vdW-DF2, all of them were too strong. RPBE's error is mostly that of NH₃ and two alkanes, which it binds too weakly or not at all. In rev-vdW-DF2, 7 differences between them of over 0.2 eV (0.61 on average) were 25% off, and 100% had the right sign. So rev-vdW-DF2 missed our pass mark (0.2 eV and 25%, with differences under 50% off and 85% right in sign). Trends between faces are barely tested. No measured case had a halogen, a precursor or a large ligand, or was on Mo or a compound.", "A random 75 early fragments were searched again, about three times as hard and from another seed. In rev-vdW-DF2 that found a state over 0.1 eV lower (3% of a mean formation energy) in 6 of them, by at most 0.8 eV. The larger ones among them had had about 50 to 65 starts on PET-MAD, where later ones have 112."], "first_starts_that_became_something_else_on_PET-MAD": {"cyclo[CCH2CH]*": 1}, "formation_energy_eV": {"reaction": "3 CH4(g) → CH2CCH* + 4.5 H2(g)", "rev-vdW-DF2": 2.83, "r²SCAN+rVV10": 3.15, "optB88-vdW": 2.83, "RPBE": 3.97, "range": "1.14 eV, 36% of their mean size (0.32 eV without RPBE)", "signs": "agree"}, "in_rev-vdW-DF2": {"bonded": "C to 1 Si and 1 Ta; C to 2 Ta; C to 1 Si", "bonds_to_the_slab_Å": {"C1–Si(s)": [1.91], "C1–Ta(s)": [2.35], "C3–Ta(s)": [2.22, 2.37], "C4–Si(s)": [1.96]}, "own_bonds_Å": {"C1–H2": 1.1, "C1–C3": 1.43, "C3–C4": 1.52, "C4–H5": 1.1, "C4–H6": 1.11}, "bader_charge_e": -1.98, "bader_charges_e": {"C1": -0.93, "H2": 0.03, "C3": -0.53, "C4": -0.62, "H5": 0.03, "H6": 0.03}, "work_function_eV": {"clean": 4.94, "with_it": 4.67}, "d_band_centre_of_the_bonded_atoms_when_clean_eV": 0.59, "largest_move_of_a_slab_atom_Å": 0.88, "poses_and_their_eV_above_it_on_the_structures_mesh": [["C to 1 Si and 1 Ta; C to 2 Ta; C to 1 Si", 0.0], ["C to 1 Si and 1 Ta (×2); C to 1 Si", 0.05], ["C to 1 Si and 1 Ta (×2); C to 1 Ta", 0.12], ["C to 2 Ta; C to 1 Si and 1 Ta; C to 1 Si", 0.18], ["C to 1 Si and 1 Ta (×2); C to 2 Ta; H to 1 Ta", 0.21]], "structure_Å": "C1 0.00 0.00 0.37; H2 -0.60 0.15 1.29; C3 0.70 -1.23 0.21; C4 0.29 -2.40 1.11; H5 1.12 -3.08 1.36; H6 -0.19 -2.08 2.05; Ta(s) -0.76 -0.95 -1.63; Si(s) 0.25 1.58 -0.66; Ta(s) 2.24 -2.01 -1.18; Si(s) -0.92 -3.38 -0.07"}, "notes_on_the_results": {"doubts": ["It moves an atom of the slab by 0.88 Å, so it doesn't simply lie on the face as that was cut."]}, "run_times": ["a search for a fragment's poses with the learned potential PET-MAD (93 atoms): 650 s on 16 vCPUs (AMD EPYC).", "relaxations with a learned potential, and not DFT (93 atoms): 27 s on one shared H100.", "rev-vdW-DF2 relaxation of a slab, 6 runs (87 to 93 atoms): 36 to 232 s each on 16 vCPUs (AMD EPYC, Intel Xeon).", "rev-vdW-DF2 single point on a slab, with a search for lower electronic states, 4 runs (87 to 93 atoms): 24 to 931 s each on 16 vCPUs (AMD EPYC, Intel Xeon).", "r²SCAN+rVV10 single point on a slab, with a search for lower electronic states, 2 runs (87 to 93 atoms): 109 to 178 s each on 16 vCPUs (AMD EPYC).", "optB88-vdW single point on a slab, with a search for lower electronic states, 2 runs (87 to 93 atoms): 45 to 94 s each on 16 vCPUs (AMD EPYC, Intel Xeon).", "RPBE single point on a slab, with a search for lower electronic states, 2 runs (87 to 93 atoms): 39 to 82 s each on 16 vCPUs (AMD EPYC, Intel Xeon).", "rev-vdW-DF2 force constants of an adsorbate by finite differences in the DFT code (93 atoms): 850 s on 16 vCPUs (AMD EPYC)."]}